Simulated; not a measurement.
{"formula": "CeIr2Si2", "space_group": "P4/nmm", "property": "a calculation that gave no result", "of": {"calculation": "magnetocrystalline anisotropy", "settings": {"functional": "r2SCAN", "self-consistent": false}}, "method": {"name": "magnetocrystalline anisotropy, for the crystal as relaxed in r²SCAN", "program": "dft"}, "notes": ["The remaining notes are on the crystal's structure and ground state.", "r²SCAN leaves the 4f electron of trivalent Ce at the Fermi level, which can make an insulator a metal. A partly filled 4f shell has several states in r²SCAN, and a calculation can end in one that is up to 0.1 eV per atom above the lowest.", "r²SCAN can give a metal moments that are too large, or that the real one lacks, and can choose the wrong order."], "caution": "The crystal's structure or ground state is in some doubt; see the notes after the results.", "structure": {"origin_choice": 2, "cell": {"a": 4.157, "c": 9.859}, "sites": [["Ce", "2c", 0.25, 0.25, 0.2564], ["Ir", "2a", 0.75, 0.25, 0], ["Ir", "2c", 0.25, 0.25, 0.6274], ["Si", "2b", 0.75, 0.25, 0.5], ["Si", "2c", 0.25, 0.25, 0.8708]], "relaxed_in": "r²SCAN", "starting_structure": "a calculated one from the Materials Project"}, "ground_state": {"method": "r²SCAN", "program": "dft", "energy_above_hull_meV_per_atom": 0, "magnetic_order": "antiferromagnetic", "kind_of_order_is_decided_in_this_method": false}, "notes_on_the_results": {"notes": ["The anisotropy is not settled, since the spins' response to spin–orbit coupling could not be solved.", "The remaining notes are on the crystal's structure and ground state.", "The magnetic order is undecided, since the lowest states are too close to rank with confidence."]}, "run_times": {"this_calculation": ["r²SCAN single point with force-theorem magnetic anisotropy, stopped by an error (20 atoms, 162 k-points, spin-polarised): 69 s on 16 vCPUs (AMD EPYC)."]}}